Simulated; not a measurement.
{"formula": "BaAl2Te4", "space_group": "Cccm", "property": "orbital make-up of the electronic states", "method": {"name": "r²SCAN+rVV10, with Löwdin's projections of the states", "program": "our DFT code", "known_error": "In our tests on 61 crystals, our DFT code and VASP agreed within 0.05 eV on a centre and 1 point on a share nine times in ten, but another choice of orbitals often changes a share by 10 to 60% of itself, and typically moves a centre by 0.1 eV, or by 0.3 for an early metal's d and 0.7 for a metal's p."}, "notes": ["Our DFT code projects the states on free atoms' orbitals, made orthogonal by Löwdin's method, and our own script averages over energy, so counts and shares are approximate.", "A shell's centre is the mean energy of the middle 80% of its filled states, over all its element's atoms, and its marks are the means around their 10% and 90% points. Its count includes its share of the bonds, so a formally empty shell has one too.", "Energies are from the valence-band top, and states are counted down to −17 eV. A shell may have gaps between its marks, so its centre is a mean and needn't be a level. Weight in a distant band can pull a mark far out, and the centre too.", "The shares of the highest filled and the lowest empty state are means over any states that are degenerate with them. Those within 0.3 eV can differ, since a flatter band nearby can outweigh that state.", "The empty d shell of Ba is projected on for the shares, and not for the counts.", "The d shell of Ba is wide enough to take in part of the neighbours' states, so its weight in the filled states can be too high.", "These states are calculated without spin–orbit coupling, which would split Ba 5p and Te 5p.", "The remaining notes are on the crystal's structure and ground state.", "The gap in r²SCAN+rVV10 is typically 20 to 30% too narrow, by our tests.", "With spin–orbit coupling a gap in r²SCAN+rVV10 is usually too narrow, so it needn't be nearer the real one than the gap without."], "caution": "Some of these results are doubtful; see the notes after them.", "structure": {"cell": {"a": 6.72, "b": 12.098, "c": 12.134}, "sites": [["Ba", "4a", 0, 0, 0.25], ["Al", "8l", 0.0006, 0.255, 0], ["Te", "8k", 0.25, 0.25, 0.1672], ["Te", "8l", 0.2432, 0.9173, 0]], "relaxed_in": "r²SCAN+rVV10", "starting_structure": "a calculated one from the Alexandria database"}, "values": {"filled_shells": {"Ba 5p": {"electrons_per_atom": 6.0, "centre_eV": -12.87, "lower_mark_eV": -13.0, "upper_mark_eV": -12.4}, "Al 3p": {"electrons_per_atom": 1.8, "centre_eV": null, "lower_mark_eV": null, "upper_mark_eV": -1.1}, "Te 5s": {"electrons_per_atom": 1.7, "centre_eV": -10.23, "lower_mark_eV": -11.1, "upper_mark_eV": -6.4}, "Te 5p": {"electrons_per_atom": 4.7, "centre_eV": -1.65, "lower_mark_eV": -4.1, "upper_mark_eV": -0.4}}, "shares_within_0.3_eV_of_the_valence_band_top_percent": {"Te 5p": 92, "Al 3p": 3, "Ba 5d": 2, "Te 5s": 1, "the rest": 2}, "shares_within_0.3_eV_of_the_conduction_band_bottom_percent": {"Ba 5d": 25, "Te 5p": 23, "Al 3p": 2, "the rest": 50}, "shares_of_the_highest_filled_state_percent": {"Te 5p": 95, "Ba 5d": 2, "Al 3p": 1, "Te 5s": 1, "the rest": 2}, "shares_of_the_lowest_empty_state_percent": {"Ba 5d": 25, "Te 5p": 22, "the rest": 53}}, "ground_state": {"method": "r²SCAN+rVV10", "program": "our DFT code", "energy_above_hull_meV_per_atom": 0, "magnetic_order": "none"}, "notes_on_the_results": {"notes": ["Part of Al 3p lies far down, among the s bands, which pull its lower mark down to −10.5 eV, and can pull its centre too, which comes out at −4.53 eV, so neither is given as a value.", "The highest energy at which Ba 5p holds most of the states is −12.80 eV, and the next band begins 1.25 eV above that.", "The rest of the states lies in shells that aren't named, such as most elements' outer s, or in no orbital, as between the atoms. At the conduction-band bottom it is so large that the named shells are a poor description. Most metals' empty p shells aren't projected on, so their neighbours' counts and shares take in part of that weight."]}, "run_times": {"this_property": ["Our DFT code, r²SCAN+rVV10 single point with density of states, 2 runs (14 atoms, 75 k-points, 500-point k-mesh for the density of states): 38 to 43 s each on 16 vCPUs (AMD EPYC).", "Of these, the runs added for the analysis of the shells (methods run: r²SCAN+rVV10) used 11 vCPU-minutes.", "Of these, the runs added for the analysis of the band edges (methods run: r²SCAN+rVV10) used 10 vCPU-minutes.", "A calculation may also rest on runs that weren't added for it."]}}